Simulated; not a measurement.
{"formula": "MgAg2Ga2", "space_group": "C2/m", "property": "plasma frequency and Fermi velocity", "method": {"name": "r²SCAN", "program": "The DFT code and BoltzTraP2 26.3.1", "known_error": "In our tests on 28 metals, its plasma frequencies missed the measured ones by 13% in the median and were mostly too high, most of all in the magnets Fe and FeSn, at 1.7 and 2.6 times the measured."}, "notes": ["BoltzTraP2 interpolated the bands from 4912 irreducible k-points. The sums over the Fermi surface are at 300 K, without spin–orbit coupling. The plasma frequency is Drude's, unscreened. All electrons are taken to have one mean free path λ, which isn't calculated. Correlations that make electrons heavier are left out."], "structure": {"cell": {"a": 9.261, "b": 3.137, "c": 6.909, "beta": 118.83}, "sites": [["Mg", "2a", 0, 0, 0], ["Ag", "4i", 0.403, 0, 0.611], ["Ga", "4i", 0.1932, 0, 0.7869]], "relaxed_in": "r²SCAN", "starting_structure": "a calculated one from the Alexandria database"}, "values": {"plasma_frequency_eV": 7.28, "rms_fermi_velocity_1e5_m_per_s": 10.9, "resistivity_times_mean_free_path_1e-16_ohm_m2": 10.6, "lowest_plasma_frequency_eV": 6.23, "highest_plasma_frequency_eV": 8.17, "resistivity_times_mean_free_path_along_best_axis_1e-16_ohm_m2": 8.72, "resistivity_times_mean_free_path_along_worst_axis_1e-16_ohm_m2": 13.5}, "ground_state": {"method": "r²SCAN", "program": "dft", "energy_above_hull_meV_per_atom": 71, "magnetic_order": "none"}, "notes_on_the_results": {"notes": ["The plasma frequency is 8.17 eV along b, 7.30 at 9° from the normal to the ab plane and 6.23 at 9° from a, with a root mean square of 7.28. On their own k-mesh, these sums have 0.30 states per eV and atom at the Fermi level.", "The resistivity times λ is 8.72 × 10⁻¹⁶ Ω m² along b, 10.6 at 8° from the normal to the ab plane and 13.5 at 8° from a, with a harmonic mean of 10.6."]}, "run_times": {"this_property": ["r²SCAN single point with band energies, 4 runs (5 atoms, 525 k-points): from 15 s (bands at 221 k-points) to 19 s (bands at 320 k-points) on 4 vCPUs (AMD EPYC), summing to 68 s.", "r²SCAN single point with band energies, 5 runs (5 atoms, 525 k-points): from 10 s (bands at 637 k-points) to 14 s (bands at 1,637 k-points) on 16 vCPUs (AMD EPYC), summing to 63 s.", "BoltzTraP2, band interpolation and Boltzmann transport, 3 runs (5 atoms, 4 bands): from 8 s (221 irreducible k-points) to 22 s (1,667 irreducible k-points) on 4 vCPUs (AMD EPYC), summing to 38 s.", "BoltzTraP2, band interpolation and Boltzmann transport (5 atoms, 4 bands, 4,912 irreducible k-points): 2.1 min on 32 vCPUs (AMD EPYC).", "Together these used 92 vCPU-minutes."]}}